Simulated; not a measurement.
{"formula": "Li4PtRuO6", "space_group": "C2", "property": "relaxed structure and formation energy", "method": {"name": "r²SCAN", "program": "dft", "known_error": "On oxides and halides in our tests, it missed measured formation enthalpies by 0.07 eV per atom and volumes by 1% on average. Its competing phases and elements may have used any of our builds. Put on one zero, their energies agreed within 0.13 meV per atom in nine of ten, but about one magnetic run in fifty ended in another state."}, "notes": ["A learned potential took the relaxation's first steps, and DFT finished it. No distortion of lower symmetry was looked for, except any that an order of spins or orbitals brings, so the crystal may be unstable against one.", "The values with spin–orbit coupling rest on a further run, with no atom moved and the spins started along c. All the others leave it out.", "The hull is built from a list of measured and predicted phases of these elements, in the same method. Most of those were relaxed by a learned potential and then loosely by DFT, which in a few left the potential's cell as it was.", "In our tests the cohesive energies of 22 transition metals missed by 0.4 eV per atom on average, and a compound carries its elements' errors in proportion.", "A label such as Li1 counts that element's sites, in the structure's order.", "The formation energy is relative to bcc Li, fcc Pt, hcp Ru and O₂ molecules.", "Our list of phases has no other structure of this formula, so none was compared.", "Its gap is called direct or indirect in the zone of the magnetic cell, which is twice as large as the crystal's primitive cell and folds its bands.", "The magnetic orders were compared without spin–orbit coupling, which is strong on Ru, and can change which is lowest.", "r²SCAN can choose the wrong magnetic order, or give one to a crystal that really has none."], "caution": "Some of these results are doubtful; see the notes after them.", "structure": {"cell": {"a": 5.178, "b": 8.81, "c": 5.112, "beta": 110.05}, "sites": [["Li", "2a", 0, 0, 0], ["Li", "2a", 0, 0.3188, 0], ["Li", "2a", 0, 0.6594, 0], ["Li", "2b", 0, 0.1573, 0.5], ["Pt", "2b", 0, 0.8242, 0.5], ["Ru", "2b", 0, 0.4924, 0.5], ["O", "4c", 0.2363, 0.6566, 0.7418], ["O", "4c", 0.2495, 0.4868, 0.2675], ["O", "4c", 0.2497, 0.8347, 0.2688]], "relaxed_in": "r²SCAN", "before_relaxation": {"source": "a calculated one from the Open Quantum Materials Database", "space_group": "C2", "cell": {"a": 5.135, "b": 8.851, "c": 5.089, "beta": 109.82}, "sites": [["Li", "2a", 0, 0, 0], ["Li", "2a", 0, 0.3204, 0], ["Li", "2a", 0, 0.6612, 0], ["Li", "2b", 0, 0.1603, 0.5], ["Pt", "2b", 0, 0.827, 0.5], ["Ru", "2b", 0, 0.4938, 0.5], ["O", "4c", 0.2384, 0.6592, 0.7422], ["O", "4c", 0.2468, 0.4891, 0.2611], ["O", "4c", 0.2497, 0.8334, 0.2617]]}}, "values": {"formation_energy_eV_per_atom": -1.587, "energy_above_hull_meV_per_atom": 42, "cohesive_energy_eV_per_atom": 4.53, "band_gap_eV": 0.43, "gap_is_direct": false, "least_direct_gap_eV": 0.49, "density_g_per_cm3": 6.37, "volume_Å3_per_atom": 9.13, "magnetic_order": "antiferromagnetic", "kind_of_order_is_decided_in_this_method": false, "net_moment_μB_per_formula_unit": 0.0, "formation_energy_with_spin_orbit_eV_per_atom": -1.595, "band_gap_with_spin_orbit_eV": 0.42, "dimensions_of_bonding": 3, "is_polar": true, "nearest_neighbours_Å": {"Ru–O": 1.99, "Pt–O": 2.02, "Li–O": 2.07}, "neighbours": {"Li1, Li2 and Li3": "6 O at 2.07 to 2.19 Å [LiO₆ octahedron, angles 85 to 96°]", "Li4": "6 O (2 at 2.07, 2 at 2.11 and 2 at 2.13 Å) [LiO₆ octahedron, angles 85 to 94°]", "Pt": "6 O (2 at 2.02, 2 at 2.03 and 2 at 2.04 Å) [PtO₆ octahedron, angles 84 to 93°]", "Ru": "6 O (2 at 1.99, 2 at 2.02 and 2 at 2.03 Å) [RuO₆ octahedron, angles 85 to 93°]", "O1, O2 and O3": "1 Ru at 1.99 to 2.03 Å, 1 Pt at 2.02 to 2.04 Å and 4 Li at 2.07 to 2.19 Å"}, "shortest_distances_of_other_pairs_Å": {"Li–Li": 2.81, "Pt–Ru": 2.92, "Li–Pt": 2.94, "Li–Ru": 2.95}, "lowest_mixture_of_other_formulas": [{"formula": "Li3RuO4", "space_group": "P2/c", "share_of_atoms": 0.667, "formation_energy_eV_per_atom": -1.808, "structure_is_from": "the Materials Project"}, {"formula": "Li2PtO3", "space_group": "C2", "share_of_atoms": 0.2, "formation_energy_eV_per_atom": -1.495, "structure_is_from": "the Materials Project"}, {"formula": "LiPt3O4", "space_group": "P-43n", "share_of_atoms": 0.133, "formation_energy_eV_per_atom": -0.932, "structure_is_by_analogy": true}], "energy_above_that_mixture_meV_per_atom": 42}, "notes_on_the_results": {"notes": ["Through their 6 O, Li1 to Li3 each share edges with 8 Li, 2 Pt and 2 Ru, and corners with 2 Li (Li–O–Li 174 to 176°), 2 Pt and 2 Ru. Through its 6 O, Li4 shares edges with 6 Li, 3 Pt and 3 Ru, and corners with 6 Li (Li–O–Li 174 to 176°). Through its 6 O, Pt shares edges with 9 Li and 3 Ru, and corners with 6 Li. Through its 6 O, Ru shares edges with 9 Li and 3 Pt, and corners with 6 Li.", "The magnetic order is undecided, since the lowest states are too close to rank with confidence.", "The gap depends on the order: in r²SCAN and on the same k-points, another state, with a net moment of 2.0 μB per formula unit, has a gap that is 0.11 eV narrower.", "Without a U, the gap in r²SCAN of a compound with moments on an open d shell can be several times too narrow."]}, "run_times": {"relaxation_and_ground_state": ["The learned potential PET-MAD, first guess at the structure, which DFT may not use (12 atoms): 14 s on 4 vCPUs (Intel Xeon).", "r²SCAN single point, 9 runs: from 9 s (12 atoms, 96 k-points, light settings) to 28 s (24 atoms, 48 k-points, spin-polarised, light settings) on 4 vCPUs (Intel Xeon), summing to 2.8 min.", "r²SCAN single point, 8 runs (spin-polarised): from 13 s (24 atoms, 60 k-points, light settings) to 35 s (48 atoms, 40 k-points, light settings) on 16 vCPUs (Intel Xeon), summing to 3.1 min.", "r²SCAN relaxation (12 atoms, 192 k-points, spin-polarised, 7 steps): 22 s on 16 vCPUs (Intel Xeon).", "r²SCAN single point with band energies, 3 runs (24 atoms, spin-polarised): from 16 s (60 k-points, bands at 12 k-points) to 37 s (196 k-points, bands at 181 k-points) on 16 vCPUs, summing to 88 s.", "r²SCAN+SOC single point with band energies (24 atoms, 60 k-points, bands at 12 k-points): 42 s on 16 vCPUs (Intel Xeon).", "Together these used 1.7 vCPU-hours."]}}